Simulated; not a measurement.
{"series": "A molecule breaks one of a surface atom's bonds (the etchant: MeOH; the proton's relay: none; the atom's end groups: I; the atom's bonds to the solid: 3; the kind of bond: an end group's)", "what_changes": "the surface and its site", "about": "These values are gathered from the members' own records, and the series may have further members that aren't given here. A pair of members is compared in the methods that have both. The methods disagree on it if two put it in opposite orders, each by more than any stated margin, and it's otherwise too close to tell if one is within that margin. Signs are counted likewise. A percentage is null where the mean size is within the margin. Agreement between methods doesn't show that they're right.", "quantities": [{"quantity": "the barrier from the lowest earlier minimum on the surface to the saddle, in eV", "methods_and_checks": ["Plane-wave PAW DFT on slabs in VASP 6.6.1, with no zero-point terms. A learned potential proposed the structures, r²SCAN+rVV10 converged them, and any other method is a single point on those. Where 17 saddles from the same search were set against experiments, mostly for small molecules on silicon and metals, r²SCAN+rVV10's energy from the gas was off by 0.38 eV on average (70% of their mean size), and too low in 16. Against seven measured activation energies of eliminations from silanes, halodisilanes and germanes in the gas, r²SCAN+rVV10 with zero-point terms was off by 0.18 eV on average (8%), and missed our mark on the changes between like reactions (0.28 eV off, or about 100% of their mean size). On those molecules ωB97M-V (7%) and CCSD(T) (5%) met our marks. The highest step of one atom's removal didn't predict the measured activation energies of eight whole etches of Si and SiO₂, and missed our mark. Three of those, all by halogens or their atoms, had a stage for which no path to a stable product was found, and the other five were off by 0.8 eV on average (about 80%). These checks, and any counts of repeated searches, are from calculations in our DFT code, another code. The quickest 26 of 28 steps that were searched afresh in both codes had the same sort of outcome, though in one a search found only a part of the path. Their r²SCAN+rVV10 barriers and other energies differed by a mean 0.018 eV (under 2%), and by at most 0.05 eV but for two reaction energies (0.13 and 0.28 eV), whose searches probably found different products. The other 2 weren't compared. RPBE has no dispersion term, so can put a state that dispersion binds, as it does a large adsorbed molecule, far too high. The methods' agreement is therefore also counted without it. A value “on a cluster” is a hybrid's on the slab, corrected to the named method on a cluster that is cut from it, and so isn't independent of that hybrid's."], "members": [{"member": "Ge(100)-(2×1), with one I on each dimer atom; site 1; (*Ge)₂(*GeI)GeI; bond to I", "note": "Its own record lists a doubt.", "r²SCAN+rVV10": 1.31, "CCSD(T) on a cluster": 1.5, "HSE06-D3(BJ)": 1.42, "rev-vdW-DF2": 1.15, "RPBE": 2.05, "ωB97M-V on a cluster": 1.4}, {"member": "Si(100)-(2×1), with one I on each dimer atom; site 1; (*Si)₂(*SiI)SiI; bond to I", "note": "Its own record lists a doubt. Its layer is crowded, and the value includes that strain or its relief.", "r²SCAN+rVV10": 1.76, "HSE06-D3(BJ)": 1.71, "rev-vdW-DF2": 1.57, "RPBE": 2.51, "ωB97M-V on a cluster": 1.67}], "agreement": {"margin": 0.03, "all methods but CCSD(T) on a cluster and RPBE and ωB97M-V on a cluster": {"on_each_member's_sign": {"agree": 2, "disagree": 0}, "on_each_pair's_order": {"agree": 1, "disagree": 0}}, "all methods": {"on_each_member's_sign": {"agree": 2, "disagree": 0}, "on_each_pair's_order": {"agree": 1, "disagree": 0}}, "HSE06-D3(BJ) against r²SCAN+rVV10": {"on_each_member's_sign": {"agree": 2, "disagree": 0}, "on_each_pair's_order": {"agree": 1, "disagree": 0}, "mean_difference": 0.03, "mean_absolute_difference_as_percent_of_the_mean_size": 5.2, "mean_absolute_difference_in_changes_between_members_as_percent_of_their_mean_size": 35.6}, "rev-vdW-DF2 against r²SCAN+rVV10": {"on_each_member's_sign": {"agree": 2, "disagree": 0}, "on_each_pair's_order": {"agree": 1, "disagree": 0}, "mean_difference": -0.175, "mean_absolute_difference_as_percent_of_the_mean_size": 11.4, "mean_absolute_difference_in_changes_between_members_as_percent_of_their_mean_size": 6.7}, "RPBE against r²SCAN+rVV10": {"on_each_member's_sign": {"agree": 2, "disagree": 0}, "on_each_pair's_order": {"agree": 1, "disagree": 0}, "mean_difference": 0.745, "mean_absolute_difference_as_percent_of_the_mean_size": 48.5, "mean_absolute_difference_in_changes_between_members_as_percent_of_their_mean_size": 2.2}, "ωB97M-V on a cluster against r²SCAN+rVV10": {"on_each_member's_sign": {"agree": 2, "disagree": 0}, "on_each_pair's_order": {"agree": 1, "disagree": 0}, "mean_difference": 0.0, "mean_absolute_difference_as_percent_of_the_mean_size": 5.9, "mean_absolute_difference_in_changes_between_members_as_percent_of_their_mean_size": 40.0}}}, {"quantity": "the largest rise on the whole way from the reactants to the products, any desorption included, in eV", "methods_and_checks": ["Plane-wave PAW DFT on slabs in VASP 6.6.1, with no zero-point terms. A learned potential proposed the structures, r²SCAN+rVV10 converged them, and any other method is a single point on those. Where 17 saddles from the same search were set against experiments, mostly for small molecules on silicon and metals, r²SCAN+rVV10's energy from the gas was off by 0.38 eV on average (70% of their mean size), and too low in 16. Against seven measured activation energies of eliminations from silanes, halodisilanes and germanes in the gas, r²SCAN+rVV10 with zero-point terms was off by 0.18 eV on average (8%), and missed our mark on the changes between like reactions (0.28 eV off, or about 100% of their mean size). On those molecules ωB97M-V (7%) and CCSD(T) (5%) met our marks. The highest step of one atom's removal didn't predict the measured activation energies of eight whole etches of Si and SiO₂, and missed our mark. Three of those, all by halogens or their atoms, had a stage for which no path to a stable product was found, and the other five were off by 0.8 eV on average (about 80%). These checks, and any counts of repeated searches, are from calculations in our DFT code, another code. The quickest 26 of 28 steps that were searched afresh in both codes had the same sort of outcome, though in one a search found only a part of the path. Their r²SCAN+rVV10 barriers and other energies differed by a mean 0.018 eV (under 2%), and by at most 0.05 eV but for two reaction energies (0.13 and 0.28 eV), whose searches probably found different products. The other 2 weren't compared. RPBE has no dispersion term, so can put a state that dispersion binds, as it does a large adsorbed molecule, far too high. The methods' agreement is therefore also counted without it. A value “on a cluster” is a hybrid's on the slab, corrected to the named method on a cluster that is cut from it, and so isn't independent of that hybrid's."], "members": [{"member": "Ge(100)-(2×1), with one I on each dimer atom; site 1; (*Ge)₂(*GeI)GeI; bond to I", "note": "Its own record lists a doubt.", "r²SCAN+rVV10": 1.31, "CCSD(T) on a cluster": 1.5, "HSE06-D3(BJ)": 1.42, "rev-vdW-DF2": 1.15, "RPBE": 2.09, "ωB97M-V on a cluster": 1.4}, {"member": "Si(100)-(2×1), with one I on each dimer atom; site 1; (*Si)₂(*SiI)SiI; bond to I", "note": "Its own record lists a doubt. Its layer is crowded, and the value includes that strain or its relief.", "r²SCAN+rVV10": 1.76, "HSE06-D3(BJ)": 1.71, "rev-vdW-DF2": 1.57, "RPBE": 2.55, "ωB97M-V on a cluster": 1.67}], "agreement": {"margin": 0.03, "all methods but CCSD(T) on a cluster and RPBE and ωB97M-V on a cluster": {"on_each_member's_sign": {"agree": 2, "disagree": 0}, "on_each_pair's_order": {"agree": 1, "disagree": 0}}, "all methods": {"on_each_member's_sign": {"agree": 2, "disagree": 0}, "on_each_pair's_order": {"agree": 1, "disagree": 0}}, "HSE06-D3(BJ) against r²SCAN+rVV10": {"on_each_member's_sign": {"agree": 2, "disagree": 0}, "on_each_pair's_order": {"agree": 1, "disagree": 0}, "mean_difference": 0.03, "mean_absolute_difference_as_percent_of_the_mean_size": 5.2, "mean_absolute_difference_in_changes_between_members_as_percent_of_their_mean_size": 35.6}, "rev-vdW-DF2 against r²SCAN+rVV10": {"on_each_member's_sign": {"agree": 2, "disagree": 0}, "on_each_pair's_order": {"agree": 1, "disagree": 0}, "mean_difference": -0.175, "mean_absolute_difference_as_percent_of_the_mean_size": 11.4, "mean_absolute_difference_in_changes_between_members_as_percent_of_their_mean_size": 6.7}, "RPBE against r²SCAN+rVV10": {"on_each_member's_sign": {"agree": 2, "disagree": 0}, "on_each_pair's_order": {"agree": 1, "disagree": 0}, "mean_difference": 0.785, "mean_absolute_difference_as_percent_of_the_mean_size": 51.1, "mean_absolute_difference_in_changes_between_members_as_percent_of_their_mean_size": 2.2}, "ωB97M-V on a cluster against r²SCAN+rVV10": {"on_each_member's_sign": {"agree": 2, "disagree": 0}, "on_each_pair's_order": {"agree": 1, "disagree": 0}, "mean_difference": 0.0, "mean_absolute_difference_as_percent_of_the_mean_size": 5.9, "mean_absolute_difference_in_changes_between_members_as_percent_of_their_mean_size": 40.0}}}, {"quantity": "the saddle's energy from the gas, in eV", "methods_and_checks": ["Plane-wave PAW DFT on slabs in VASP 6.6.1, with no zero-point terms. A learned potential proposed the structures, r²SCAN+rVV10 converged them, and any other method is a single point on those. Where 17 saddles from the same search were set against experiments, mostly for small molecules on silicon and metals, r²SCAN+rVV10's energy from the gas was off by 0.38 eV on average (70% of their mean size), and too low in 16. Against seven measured activation energies of eliminations from silanes, halodisilanes and germanes in the gas, r²SCAN+rVV10 with zero-point terms was off by 0.18 eV on average (8%), and missed our mark on the changes between like reactions (0.28 eV off, or about 100% of their mean size). On those molecules ωB97M-V (7%) and CCSD(T) (5%) met our marks. The highest step of one atom's removal didn't predict the measured activation energies of eight whole etches of Si and SiO₂, and missed our mark. Three of those, all by halogens or their atoms, had a stage for which no path to a stable product was found, and the other five were off by 0.8 eV on average (about 80%). These checks, and any counts of repeated searches, are from calculations in our DFT code, another code. The quickest 26 of 28 steps that were searched afresh in both codes had the same sort of outcome, though in one a search found only a part of the path. Their r²SCAN+rVV10 barriers and other energies differed by a mean 0.018 eV (under 2%), and by at most 0.05 eV but for two reaction energies (0.13 and 0.28 eV), whose searches probably found different products. The other 2 weren't compared. RPBE has no dispersion term, so can put a state that dispersion binds, as it does a large adsorbed molecule, far too high. The methods' agreement is therefore also counted without it. A value “on a cluster” is a hybrid's on the slab, corrected to the named method on a cluster that is cut from it, and so isn't independent of that hybrid's."], "members": [{"member": "Ge(100)-(2×1), with one I on each dimer atom; site 1; (*Ge)₂(*GeI)GeI; bond to I", "note": "Its own record lists a doubt.", "r²SCAN+rVV10": 1.04, "CCSD(T) on a cluster": 1.24, "HSE06-D3(BJ)": 1.14, "rev-vdW-DF2": 0.91, "RPBE": 2.09, "ωB97M-V on a cluster": 1.14}, {"member": "Si(100)-(2×1), with one I on each dimer atom; site 1; (*Si)₂(*SiI)SiI; bond to I", "note": "Its own record lists a doubt. Its layer is crowded, and the value includes that strain or its relief.", "r²SCAN+rVV10": 1.51, "HSE06-D3(BJ)": 1.46, "rev-vdW-DF2": 1.34, "RPBE": 2.55, "ωB97M-V on a cluster": 1.44}], "agreement": {"margin": 0.03, "all methods but CCSD(T) on a cluster and RPBE and ωB97M-V on a cluster": {"on_each_member's_sign": {"agree": 2, "disagree": 0}, "on_each_pair's_order": {"agree": 1, "disagree": 0}}, "all methods": {"on_each_member's_sign": {"agree": 2, "disagree": 0}, "on_each_pair's_order": {"agree": 1, "disagree": 0}}, "HSE06-D3(BJ) against r²SCAN+rVV10": {"on_each_member's_sign": {"agree": 2, "disagree": 0}, "on_each_pair's_order": {"agree": 1, "disagree": 0}, "mean_difference": 0.025, "mean_absolute_difference_as_percent_of_the_mean_size": 5.9, "mean_absolute_difference_in_changes_between_members_as_percent_of_their_mean_size": 31.9}, "rev-vdW-DF2 against r²SCAN+rVV10": {"on_each_member's_sign": {"agree": 2, "disagree": 0}, "on_each_pair's_order": {"agree": 1, "disagree": 0}, "mean_difference": -0.15, "mean_absolute_difference_as_percent_of_the_mean_size": 11.8, "mean_absolute_difference_in_changes_between_members_as_percent_of_their_mean_size": 8.5}, "RPBE against r²SCAN+rVV10": {"on_each_member's_sign": {"agree": 2, "disagree": 0}, "on_each_pair's_order": {"agree": 1, "disagree": 0}, "mean_difference": 1.04, "mean_absolute_difference_as_percent_of_the_mean_size": 82.0, "mean_absolute_difference_in_changes_between_members_as_percent_of_their_mean_size": 2.1}, "ωB97M-V on a cluster against r²SCAN+rVV10": {"on_each_member's_sign": {"agree": 2, "disagree": 0}, "on_each_pair's_order": {"agree": 1, "disagree": 0}, "mean_difference": 0.015, "mean_absolute_difference_as_percent_of_the_mean_size": 6.7, "mean_absolute_difference_in_changes_between_members_as_percent_of_their_mean_size": 36.2}}}, {"quantity": "the adsorption energy, in eV", "methods_and_checks": ["Plane-wave PAW DFT on slabs in VASP 6.6.1, with no zero-point terms. A learned potential proposed the structures, r²SCAN+rVV10 converged them, and any other method is a single point on those. Where 17 saddles from the same search were set against experiments, mostly for small molecules on silicon and metals, r²SCAN+rVV10's energy from the gas was off by 0.38 eV on average (70% of their mean size), and too low in 16. Against seven measured activation energies of eliminations from silanes, halodisilanes and germanes in the gas, r²SCAN+rVV10 with zero-point terms was off by 0.18 eV on average (8%), and missed our mark on the changes between like reactions (0.28 eV off, or about 100% of their mean size). On those molecules ωB97M-V (7%) and CCSD(T) (5%) met our marks. The highest step of one atom's removal didn't predict the measured activation energies of eight whole etches of Si and SiO₂, and missed our mark. Three of those, all by halogens or their atoms, had a stage for which no path to a stable product was found, and the other five were off by 0.8 eV on average (about 80%). These checks, and any counts of repeated searches, are from calculations in our DFT code, another code. The quickest 26 of 28 steps that were searched afresh in both codes had the same sort of outcome, though in one a search found only a part of the path. Their r²SCAN+rVV10 barriers and other energies differed by a mean 0.018 eV (under 2%), and by at most 0.05 eV but for two reaction energies (0.13 and 0.28 eV), whose searches probably found different products. The other 2 weren't compared. RPBE has no dispersion term, so can put a state that dispersion binds, as it does a large adsorbed molecule, far too high. The methods' agreement is therefore also counted without it. A value “on a cluster” is a hybrid's on the slab, corrected to the named method on a cluster that is cut from it, and so isn't independent of that hybrid's."], "members": [{"member": "Ge(100)-(2×1), with one I on each dimer atom; site 1; (*Ge)₂(*GeI)GeI; bond to I", "note": "Its own record lists a doubt.", "r²SCAN+rVV10": -0.27, "CCSD(T) on a cluster": -0.26, "HSE06-D3(BJ)": -0.27, "rev-vdW-DF2": -0.25, "RPBE": 0.05, "ωB97M-V on a cluster": -0.26}, {"member": "Si(100)-(2×1), with one I on each dimer atom; site 1; (*Si)₂(*SiI)SiI; bond to I", "note": "Its own record lists a doubt. Its layer is crowded, and the value includes that strain or its relief.", "r²SCAN+rVV10": -0.25, "HSE06-D3(BJ)": -0.25, "rev-vdW-DF2": -0.23, "RPBE": 0.04, "ωB97M-V on a cluster": -0.23}], "agreement": {"margin": 0.03, "all methods but CCSD(T) on a cluster and RPBE and ωB97M-V on a cluster": {"on_each_member's_sign": {"agree": 2, "disagree": 0}, "on_each_pair's_order": {"agree": 0, "disagree": 0, "too_close_to_tell": 1}}, "all methods": {"on_each_member's_sign": {"agree": 0, "disagree": 2}, "on_each_pair's_order": {"agree": 0, "disagree": 0, "too_close_to_tell": 1}}, "HSE06-D3(BJ) against r²SCAN+rVV10": {"on_each_member's_sign": {"agree": 2, "disagree": 0}, "on_each_pair's_order": {"agree": 0, "disagree": 0, "too_close_to_tell": 1}, "mean_difference": 0.0, "mean_absolute_difference_as_percent_of_the_mean_size": 0.0, "mean_absolute_difference_in_changes_between_members_as_percent_of_their_mean_size": null}, "rev-vdW-DF2 against r²SCAN+rVV10": {"on_each_member's_sign": {"agree": 2, "disagree": 0}, "on_each_pair's_order": {"agree": 0, "disagree": 0, "too_close_to_tell": 1}, "mean_difference": 0.02, "mean_absolute_difference_as_percent_of_the_mean_size": 7.7, "mean_absolute_difference_in_changes_between_members_as_percent_of_their_mean_size": null}, "RPBE against r²SCAN+rVV10": {"on_each_member's_sign": {"agree": 0, "disagree": 2}, "on_each_pair's_order": {"agree": 0, "disagree": 0, "too_close_to_tell": 1}, "mean_difference": 0.305, "mean_absolute_difference_as_percent_of_the_mean_size": 117.3, "mean_absolute_difference_in_changes_between_members_as_percent_of_their_mean_size": null}, "ωB97M-V on a cluster against r²SCAN+rVV10": {"on_each_member's_sign": {"agree": 2, "disagree": 0}, "on_each_pair's_order": {"agree": 0, "disagree": 0, "too_close_to_tell": 1}, "mean_difference": 0.015, "mean_absolute_difference_as_percent_of_the_mean_size": 5.8, "mean_absolute_difference_in_changes_between_members_as_percent_of_their_mean_size": null}}}, {"quantity": "the reaction energy, in eV", "methods_and_checks": ["Plane-wave PAW DFT on slabs in VASP 6.6.1, with no zero-point terms. A learned potential proposed the structures, r²SCAN+rVV10 converged them, and any other method is a single point on those. Where 17 saddles from the same search were set against experiments, mostly for small molecules on silicon and metals, r²SCAN+rVV10's energy from the gas was off by 0.38 eV on average (70% of their mean size), and too low in 16. Against seven measured activation energies of eliminations from silanes, halodisilanes and germanes in the gas, r²SCAN+rVV10 with zero-point terms was off by 0.18 eV on average (8%), and missed our mark on the changes between like reactions (0.28 eV off, or about 100% of their mean size). On those molecules ωB97M-V (7%) and CCSD(T) (5%) met our marks. The highest step of one atom's removal didn't predict the measured activation energies of eight whole etches of Si and SiO₂, and missed our mark. Three of those, all by halogens or their atoms, had a stage for which no path to a stable product was found, and the other five were off by 0.8 eV on average (about 80%). These checks, and any counts of repeated searches, are from calculations in our DFT code, another code. The quickest 26 of 28 steps that were searched afresh in both codes had the same sort of outcome, though in one a search found only a part of the path. Their r²SCAN+rVV10 barriers and other energies differed by a mean 0.018 eV (under 2%), and by at most 0.05 eV but for two reaction energies (0.13 and 0.28 eV), whose searches probably found different products. The other 2 weren't compared. RPBE has no dispersion term, so can put a state that dispersion binds, as it does a large adsorbed molecule, far too high. The methods' agreement is therefore also counted without it. A value “on a cluster” is a hybrid's on the slab, corrected to the named method on a cluster that is cut from it, and so isn't independent of that hybrid's."], "members": [{"member": "Ge(100)-(2×1), with one I on each dimer atom; site 1; (*Ge)₂(*GeI)GeI; bond to I", "note": "Its own record lists a doubt.", "r²SCAN+rVV10": 0.69, "CCSD(T) on a cluster": 0.83, "HSE06-D3(BJ)": 0.95, "rev-vdW-DF2": 0.73, "RPBE": 0.64, "ωB97M-V on a cluster": 0.84}, {"member": "Si(100)-(2×1), with one I on each dimer atom; site 1; (*Si)₂(*SiI)SiI; bond to I", "note": "Its own record lists a doubt. Its layer is crowded, and the value includes that strain or its relief. It's to the lowest product found. The path's own is +0.02 eV in r²SCAN+rVV10.", "r²SCAN+rVV10": -0.07, "HSE06-D3(BJ)": 0.22, "rev-vdW-DF2": 0.02, "RPBE": -0.07}], "agreement": {"margin": 0.03, "all methods but CCSD(T) on a cluster and RPBE and ωB97M-V on a cluster": {"on_each_member's_sign": {"agree": 1, "disagree": 1}, "on_each_pair's_order": {"agree": 1, "disagree": 0}}, "all methods": {"on_each_member's_sign": {"agree": 1, "disagree": 1}, "on_each_pair's_order": {"agree": 1, "disagree": 0}}, "HSE06-D3(BJ) against r²SCAN+rVV10": {"on_each_member's_sign": {"agree": 1, "disagree": 1}, "on_each_pair's_order": {"agree": 1, "disagree": 0}, "mean_difference": 0.275, "mean_absolute_difference_as_percent_of_the_mean_size": 72.4, "mean_absolute_difference_in_changes_between_members_as_percent_of_their_mean_size": 3.9}, "rev-vdW-DF2 against r²SCAN+rVV10": {"on_each_member's_sign": {"agree": 1, "disagree": 0, "too_close_to_tell": 1}, "on_each_pair's_order": {"agree": 1, "disagree": 0}, "mean_difference": 0.065, "mean_absolute_difference_as_percent_of_the_mean_size": 17.1, "mean_absolute_difference_in_changes_between_members_as_percent_of_their_mean_size": 6.6}, "RPBE against r²SCAN+rVV10": {"on_each_member's_sign": {"agree": 2, "disagree": 0}, "on_each_pair's_order": {"agree": 1, "disagree": 0}, "mean_difference": -0.025, "mean_absolute_difference_as_percent_of_the_mean_size": 6.6, "mean_absolute_difference_in_changes_between_members_as_percent_of_their_mean_size": 6.6}}}]}